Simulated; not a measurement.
{"formula": "Ca2Fe2N3", "space_group": "C2/m", "property": "relaxed structure and formation energy", "method": {"name": "r²SCAN", "program": "dft", "known_error": "On compounds other than oxides and halides in our tests, it missed measured formation enthalpies by 0.06 eV per atom and volumes by 1.6% on average. Its competing phases and elements may have used any of our builds. Put on one zero, their energies agreed within 0.13 meV per atom in nine of ten, but about one magnetic run in fifty ended in another state."}, "notes": ["A learned potential took the relaxation's first steps, and DFT finished it. No distortion of lower symmetry was looked for, except any that an order of spins or orbitals brings, so the crystal may be unstable against one.", "The hull is built from a list of measured and predicted phases of these elements, in the same method. Most of those were relaxed by a learned potential and then loosely by DFT, which in a few left the potential's cell as it was.", "In our tests the cohesive energies of 22 transition metals missed by 0.4 eV per atom on average, and a compound carries its elements' errors in proportion.", "A label such as N1 counts that element's sites, in the structure's order.", "The formation energy is relative to fcc Ca, ferromagnetic bcc Fe and N₂ molecules.", "Our list of phases has no other structure of this formula, so none was compared.", "Its gap is called direct or indirect in the zone of the magnetic cell, which is twice as large as the crystal's primitive cell and folds its bands.", "r²SCAN can choose the wrong magnetic order, or give one to a crystal that really has none.", "r²SCAN puts the magnetic metals Cr, Fe and Co too low in energy beside many of their compounds, so this crystal's energy above the hull may be too high."], "caution": "Some of these results are doubtful; see the notes after them.", "structure": {"cell": {"a": 10.505, "b": 3.36, "c": 5.47, "beta": 106.59}, "sites": [["Ca", "4i", 0.3887, 0, 0.6885], ["Fe", "4i", 0.1531, 0, 0.8897], ["N", "2a", 0, 0, 0], ["N", "4i", 0.2943, 0, 0.2396]], "relaxed_in": "r²SCAN", "before_relaxation": {"source": "a calculated one, made by putting other elements into a structure from the Materials Project or the Crystallography Open Database and relaxing it with the learned potential PET-OMat", "space_group": "C2/m", "cell": {"a": 10.102, "b": 3.31, "c": 5.562, "beta": 106.76}, "sites": [["Ca", "4i", 0.3955, 0, 0.6868], ["Fe", "4i", 0.1618, 0, 0.9102], ["N", "2a", 0, 0, 0], ["N", "4i", 0.2939, 0, 0.2395]]}}, "values": {"formation_energy_eV_per_atom": -0.727, "energy_above_hull_meV_per_atom": 6, "cohesive_energy_eV_per_atom": 4.71, "band_gap_eV": 0.64, "gap_is_direct": false, "least_direct_gap_eV": 0.92, "density_g_per_cm3": 4.2, "volume_Å3_per_atom": 13.21, "magnetic_order": "antiferromagnetic", "kind_of_order_is_decided_in_this_method": true, "net_moment_μB_per_formula_unit": 0.0, "dimensions_of_bonding": 3, "is_polar": false, "nearest_neighbours_Å": {"Fe–N": 1.87, "Ca–N": 2.37}, "neighbours": {"Ca": "5 N (1 at 2.37, 2 at 2.44 and 2 at 2.67 Å) [1 more N at 3.24 Å]", "Fe": "4 N (1 at 1.87, 2 at 1.96 and 1 at 2.06 Å) and 2 Fe at 2.65 Å [FeN₄, with angles of 98, 99 and 118°]", "N1": "2 Fe at 1.87 Å (180° apart) and 4 Ca at 2.44 Å", "N2": "3 Fe (2 at 1.96 and 1 at 2.06 Å) and 3 Ca (1 at 2.37 and 2 at 2.67 Å)"}, "shortest_distances_of_other_pairs_Å": {"Ca–Fe": 2.98, "Ca–Ca": 3.36}, "lowest_mixture_of_other_formulas": [{"formula": "Ca3Fe3N5", "space_group": "P-1", "share_of_atoms": 0.786, "formation_energy_eV_per_atom": -0.728, "structure_is_from": "the Materials Project"}, {"formula": "Ca2FeN2", "space_group": "C2/m", "share_of_atoms": 0.179, "formation_energy_eV_per_atom": -0.897, "structure_is_from": "the Materials Project"}, {"formula": "Fe", "share_of_atoms": 0.036}], "energy_above_that_mixture_meV_per_atom": 6}, "notes_on_the_results": {"notes": ["Through its 5 N, Ca shares edges with 5 Ca and 3 Fe, and corners with 2 Ca (Ca–N–Ca 180°) and 7 Fe. Through its 4 N, Fe shares edges with 3 Ca and 2 Fe, and corners with 7 Ca and 3 Fe (Fe–N–Fe 118 to 180°).", "In its magnetic order, a distortion strains the crystal by up to 0.9% and shifts atoms by up to 0.03 Å, which is averaged out in the structure that is given. Before that averaging, Fe has 4 N at 1.87 to 2.06 Å.", "Without a U, the gap in r²SCAN of a compound with moments on an open d shell can be several times too narrow."]}, "run_times": {"relaxation_and_ground_state": ["The learned potential PET-OMat, first guess at the structure, which DFT may not use (7 atoms): 6 s on 4 vCPUs (AMD EPYC).", "r²SCAN single point, 20 runs: from 11 s (7 atoms, 432 k-points, spin-polarised, light settings) to 2.6 min (14 atoms, 240 k-points, spin-polarised, light settings) on 4 vCPUs, summing to 10 min.", "r²SCAN single point, 4 runs (spin-polarised): from 7 s (14 atoms, 216 k-points, light settings) to 18 s (7 atoms, 972 k-points) on 16 vCPUs, summing to 53 s.", "r²SCAN single point (14 atoms, 486 k-points, spin-polarised): 4 s on one H100 GPU.", "r²SCAN relaxation, 2 runs (7 atoms, spin-polarised): 10 s (432 k-points, 4 steps) and 27 s (525 k-points, 13 steps) on 16 vCPUs (AMD EPYC).", "r²SCAN relaxation (14 atoms, 120 k-points, spin-polarised, 7 steps): 66 s on 4 vCPUs (Intel Xeon 6975P-C).", "r²SCAN relaxation, 3 runs (spin-polarised): from 4 s (14 atoms, 120 k-points, 7 steps) to 5 s (14 atoms, 245 k-points, 6 steps) on one H100 GPU, summing to 14 s.", "r²SCAN single point with band energies (14 atoms, 288 k-points, bands at 371 k-points, spin-polarised): 48 s on 16 vCPUs (AMD EPYC).", "r²SCAN single point with band energies, 2 runs (14 atoms, 288 k-points, spin-polarised): 64 s (bands at 30 k-points) and 71 s (bands at 52 k-points) on 4 vCPUs (Intel Xeon 6975P-C).", "Together these used 91 vCPU-minutes and 18 s of an H100."]}}